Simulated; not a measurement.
{"formula": "Ta4Rh5Sb5", "space_group": "I-4", "property": "effective masses", "method": {"name": "r²SCAN without spin–orbit coupling or phonons, as the bare bands' conductivity masses, averaged over each edge's carriers at 300 K", "program": "The DFT code and BoltzTraP2 26.3.1", "known_error": "We have no test on the edges of a gap that may lie between d levels, whose masses depend strongly on the functional."}, "notes": ["A carrier's mass is the harmonic mean over directions.", "The distance to the next band is the least at one k-point, among the states within 0.1 eV of the edge.", "Spin–orbit coupling on its heavy atoms can change the masses markedly.", "Coordinates of k are in the reciprocal axes of the conventional cell."], "caution": "The crystal's structure or ground state is in some doubt; see the notes after the results.", "structure": {"cell": {"a": 9.673, "c": 6.176}, "sites": [["Ta", "8g", 0.0981, 0.1995, 0.2538], ["Rh", "2a", 0, 0, 0], ["Rh", "8g", 0.1082, 0.7142, 0.4778], ["Sb", "2c", 0, 0.5, 0.25], ["Sb", "8g", 0.0898, 0.2154, 0.7573]], "relaxed_in": "r²SCAN", "starting_structure": "a calculated one from the Open Quantum Materials Database"}, "values": {"electron_mass_mₑ": 0.73, "electron_masses_by_direction_mₑ": {"in the ab plane": 1.2, "along c": 0.4}, "electron_density_of_states_mass_mₑ": 1.3, "effective_density_of_conduction_states_at_300_K_per_cm3": 3.9e+19, "conduction_bottom_at": "zone-boundary point k = (0.5, 0.5, 0)", "distance_to_the_next_conduction_band_eV": 0.23, "hole_mass_mₑ": 1.4, "hole_masses_by_direction_mₑ": {"in the ab plane": 2.6, "along c": 0.73}, "hole_density_of_states_mass_mₑ": 3.8, "effective_density_of_valence_states_at_300_K_per_cm3": 1.8e+20, "valence_top_at": "zone-boundary point k = (0.5, 0, 0.5)", "distance_to_the_next_valence_band_eV": 0.09}, "ground_state": {"method": "r²SCAN", "program": "dft", "energy_above_hull_meV_per_atom": 0, "magnetic_order": "none"}, "notes_on_the_results": {"notes": ["The remaining notes are on the crystal's structure and ground state.", "Without spin–orbit coupling, a narrow gap in r²SCAN of a compound of Sb, Te, Hg or Tl can be too wide as well as too narrow."]}, "run_times": {"this_property": ["r²SCAN single point with band energies (14 atoms, 32 k-points, bands at 31 k-points): 25 s on 4 vCPUs (AMD EPYC).", "r²SCAN single point with band energies, 5 runs (14 atoms, 32 k-points): from 27 s (bands at 166 k-points) to 46 s (bands at 320 k-points) on 16 vCPUs (AMD EPYC), summing to 3.2 min.", "BoltzTraP2, band interpolation and Boltzmann transport (14 atoms, 8 bands, 631 irreducible k-points): 25 s on 4 vCPUs (AMD EPYC).", "Together these used 55 vCPU-minutes."]}}